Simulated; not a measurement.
{"fragment": "cyclo[CH(O)CHCHCHCH]", "formula": "C5H5O", "face": "Ru(10-15)", "about": "Part of a network of reactions for the thermal atomic layer deposition of Ru on itself. The slab was cut from the crystal at rev-vdW-DF2's lattice (a = 2.711, c = 4.276 Å), and is 7.2 Å thick, with its lowest 50% of atoms held. It has narrow (0001) terraces, between steps of both close-packed sorts. In rev-vdW-DF2's tests of this slab with Cl, CO and an adatom, a finer k-mesh than the energies' moved an energy of adsorption by up to 0.01 eV (0.6%), a wider cell (where the site was the same) by 0.01 eV (0.6%), and more held layers by 0.13 eV (7.0%), where the percentages are of those energies' mean size.", "method": "Plane-wave PAW DFT. rev-vdW-DF2 made the structures and vibrations, from starts that learned potentials proposed, and r²SCAN+rVV10, optB88-vdW and RPBE are single points on those structures. optB88-vdW is close kin to rev-vdW-DF2, so their agreement shows little, and RPBE has no dispersion, so it binds large fragments too weakly. A star marks what is adsorbed. Each fragment is alone in its cell on a clean face, where a film that grows is crowded and rough. Energies are electronic, with no zero-point energy unless they say so. The slab is Ru80, with its lowest 40 atoms held, in a cell of 1.35 nm² by 22.5 Å, with a dipole correction. Its k-mesh is 2×2 shifted for structures and 3×3 for energies, which are extrapolated from a Gaussian smearing of 0.2 eV. Each energy had a search for lower electronic states. rev-vdW-DF2's also tested for a magnet, and the other methods have spin only where it found one. Free molecules and solids were relaxed in rev-vdW-DF2 too, in cells and meshes of their own, and each method has one cutoff for them and the slab. Atoms count as bonded within 1.22 times the sum of their covalent radii plus 0.1 Å, and hollows of different stacking aren't told apart. Wavenumbers are with the slab held still, so by the reduced mass the stretch of a bond to one of its atoms is too low, by up to about half where that atom is much the lighter.", "search": "The learned potential PET-MAD relaxed 112 starts, which were made by docking it at random sites. It then tried 96 changes to the lowest. Another learned potential relaxed 144 more starts. DFT relaxed 5 of the proposed structures.", "known_errors": ["Against 9 binding energies of H, O and small molecules on Ru, Rh and Ir, derived from measurements, the mean absolute error was 0.33 eV (29% of the mean size) in rev-vdW-DF2, 0.49 (43%) in r²SCAN+rVV10, 0.33 (29%) in optB88-vdW and 0.29 (25%) in RPBE. In rev-vdW-DF2, all of them were too strong. RPBE's error is mostly that of NH₃ and two alkanes, which it binds too weakly or not at all. In rev-vdW-DF2, 7 differences between them of over 0.2 eV (0.61 on average) were 25% off, and 100% had the right sign. So rev-vdW-DF2 missed our pass mark (0.2 eV and 25%, with differences under 50% off and 85% right in sign). Trends between faces are barely tested. No measured case had a halogen, a precursor or a large ligand, or was on Mo or a compound.", "A random 75 early fragments were searched again, about three times as hard and from another seed. In rev-vdW-DF2 that found a state over 0.1 eV lower (3% of a mean formation energy) in 6 of them, by at most 0.8 eV. The larger ones among them had had about 50 to 65 starts on PET-MAD, where later ones have 112."], "first_starts_that_became_something_else_on_PET-MAD": {"cyclo[C(O)CHCHCHCH]* + H*": 23, "CHCHCHCHCHO*": 4, "[CH]1[CH][CH]2[O][CH]2[CH]1*": 2, "cyclo[CCHCH(O)CHCH]* + H*": 1, "others": 5}, "formation_energy_eV": {"reaction": "H2O(g) + 5 CH4(g) → cyclo[CH(O)CHCHCHCH]* + 8.5 H2(g)", "rev-vdW-DF2": 4.0, "r²SCAN+rVV10": 4.52, "optB88-vdW": 3.99, "RPBE": 6.08, "range": "2.09 eV, 45% of their mean size (0.53 eV without RPBE)", "signs": "agree"}, "in_rev-vdW-DF2": {"bonded": "O to 1 Ru; C to 1 Ru (×4)", "bonds_to_the_slab_Å": {"O1–Ru(s)": [2.0], "C4–Ru(s)": [2.17], "C6–Ru(s)": [2.22], "C8–Ru(s)": [2.22], "C10–Ru(s)": [2.17]}, "own_bonds_Å": {"O1–C2": 1.41, "C2–C4": 1.54, "C4–C6": 1.43, "C6–C8": 1.47, "C2–C10": 1.54, "C8–C10": 1.43}, "bader_charge_e": -0.73, "bader_charges_e": {"O1": -0.97, "C2": 0.55, "C4": -0.14, "C6": -0.12, "C8": -0.12, "C10": -0.14}, "work_function_eV": {"clean": 4.87, "with_it": 4.55}, "d_band_centre_of_the_bonded_atoms_when_clean_eV": -1.39, "largest_move_of_a_slab_atom_Å": 0.05, "wavenumbers_cm-1": "84 112 114 309 313 382 422 435 560 569 717 722 739 752 826 856 867 944 959 991 1026 1040 1176 1226 1248 1299 1316 1379 2834 3064 3067 3085 3097", "poses_and_their_eV_above_it_on_the_structures_mesh": [["O to 1 Ru; C to 1 Ru (×4)", 0.0], ["O to 3 Ru; C to 1 Ru (×4)", 0.02], ["O to 2 Ru; C to 1 Ru (×4)", 0.06], ["O to 2 Ru; C to 1 Ru (×4)", 0.1], ["O to 2 Ru; C to 1 Ru (×3); C to 2 Ru; H to 1 Ru", 0.21]], "structure_Å": "O1 0.00 0.00 1.05; C2 -1.03 -0.11 2.02; H3 -0.53 -0.06 3.01; C4 -2.11 0.98 1.92; H5 -1.90 1.97 2.34; C6 -3.40 0.37 1.94; H7 -4.34 0.87 2.20; C8 -3.24 -1.08 1.94; H9 -4.06 -1.76 2.20; C10 -1.85 -1.40 1.92; H11 -1.44 -2.33 2.33; Ru(s) -0.56 -0.05 -0.86; Ru(s) -2.86 1.05 -0.11; Ru(s) -2.57 -1.62 -0.11"}, "run_times": ["a search for a fragment's poses with the learned potential PET-MAD (91 atoms): 843 s on 16 vCPUs (Intel Xeon).", "relaxations with a learned potential, and not DFT (91 atoms): 17 s on one shared H100.", "rev-vdW-DF2 relaxation of a slab, 6 runs (80 to 91 atoms): 45 to 216 s each on 16 vCPUs (AMD EPYC, Intel Xeon).", "rev-vdW-DF2 single point on a slab, with a search for lower electronic states, 4 runs (80 to 91 atoms): 29 to 413 s each on 16 vCPUs (AMD EPYC).", "r²SCAN+rVV10 single point on a slab, with a search for lower electronic states, 2 runs (80 to 91 atoms): 156 to 362 s each on 16 vCPUs (AMD EPYC).", "optB88-vdW single point on a slab, with a search for lower electronic states, 2 runs (80 to 91 atoms): 54 to 134 s each on 16 vCPUs (AMD EPYC, Intel Xeon).", "RPBE single point on a slab, with a search for lower electronic states, 2 runs (80 to 91 atoms): 37 to 118 s each on 16 vCPUs (AMD EPYC).", "rev-vdW-DF2 force constants of an adsorbate by finite differences in the DFT code, 2 runs (91 atoms): 1,692 to 1,827 s each on 16 vCPUs (AMD EPYC, Intel Xeon)."]}